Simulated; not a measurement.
{"material": "amorphous SiO₂/largely crystalline HfO₂ with an oxide layer of 50% Nb and 50% Tm", "family": "dipole layers between amorphous silica and largely crystalline hafnia", "design": {"dopant": "Tm", "codopant": "Nb", "share": 50}, "added_cations_1e14_per_cm2": {"Nb": 3.63, "Tm": 3.63}, "method": "Learned potentials made this structure. NEP89 quenched the two films, and PET-MAD relaxed them, and then, with every mass set to 25 u, melted the middle of the stack at 5000 K, held it at 3200 K for 4.5 ps, cooled it to 1400 K in 9 ps and then to 100 K, and relaxed it. r²SCAN in our DFT code at 500 eV (PAW, Γ point, dipole correction) then relaxed it for up to 12 steps, towards 0.12 eV/Å. Atoms tagged 0 stayed where the potentials put them, and those tagged 2 moved as one body. The undoped stacks' and crystalline oxides' values were calculated beforehand in our DFT code, with the same PAW files. A threshold shift is the vacuum step of a blank, which is the same stack with a layer of HfO₂, less this stack's. The learned potential is poor for open 4f shells, so it melted Lu in place of Tm, and only the DFT relaxation tells the two apart. There Tm is trivalent, with its 4f electrons held in the core, so their levels are left out of the gap.", "check_against_measurements": "This method missed its check: for six elements, differences between mean shifts were 0.32 V off, where 0.25 was allowed and predicting no change gives 0.44. That supports a large change's direction, and not its size. The other quantities are unchecked. No measured shift was compared for Nb. No measured shift was compared for Tm.", "limits": "There is no silicon channel, gate metal or fixed charge, and the layer was put at the interface by hand. The potentials have no explicit long-range electrostatics. PET-MAD's energies favour large dipoles more than r²SCAN's do, so it probably exaggerates differences between layers. The slab's free faces can set its gap. The melt's height is fixed by an assumed volume for each oxide, which the added thickness mostly repeats.", "note": "This is one small glass. Its step scatters from glass to glass by 0.6 to 1.2 V, depending on the layer, so only the mean of many is a prediction. A state's shares are as our DFT code divides it among the atoms, and another division would give other shares.", "caution": "Some of these results are doubtful; see the notes after them.", "zero_of_the_shifts": "The blank only adds HfO₂ to HfO₂, which should shift nothing, yet its vacuum step lies 0.26 ± 0.05 V from that of the stack with no layer, for an unknown cause. So the zero of these shifts is unsure by about that much, and those from the blank were mostly more negative than the measured ones. This layer's mean shift is negative from the blank and positive from the stack with no layer, so the calculation doesn't show which way it moves a threshold.", "threshold_shift_of_all_cells_V": {"mean": -0.153, "standard_error": 0.073, "cells": 128, "mean_from_the_stack_with_no_layer": 0.112}, "r2SCAN": {"vacuum_step_hafnia_less_silica_eV": -1.927, "slab_gap_eV": 3.08, "highest_filled_state_shares": {"O": 0.94, "Si": 0.04, "Hf": 0.0, "Tm": 0.02, "Nb": 0.0}, "lowest_empty_state_shares": {"O": 0.33, "Si": 0.0, "Hf": 0.07, "Tm": 0.0, "Nb": 0.6}, "threshold_shift_V": 0.651, "largest_force_left_eV_per_angstrom": 0.075, "dopants": {"Nb": {"effective_coordination_number": 4.9, "oxygen_bond_angstrom": 1.934, "share_of_its_oxygens_on_Si": 0.38, "share_of_its_oxygens_on_Hf": 0.48}, "Tm": {"effective_coordination_number": 5.42, "oxygen_bond_angstrom": 2.222, "share_of_its_oxygens_on_Si": 0.6, "share_of_its_oxygens_on_Hf": 0.4}}, "Si_O_Si_bridges": 38, "oxygens_on_one_Si": 20, "O_O_bonds": 0}, "structure_from_the_learned_potentials": {"cell_angstrom": [10.5, 10.5, 29.0], "elements": "O O O O O O Si O Si Si Si O O O O O Si Si Si O O O O O O Si Si Si O O O Si O O O O Si O O O O Si O O O O Si Si O O Si Si O O Si O O O O O Si Si Si Si O O O Si O O O Si O O Hf O O Hf Hf Hf O O O Hf O O O O Hf O O O Hf O O Hf O O O O Hf O Hf O O Hf O O O O O O Hf Hf Hf O Hf Hf O O O Hf Hf O Hf O O O Hf O Hf O O O O O O O O Hf Hf O O Hf O O O Tm O Nb O Tm Tm O Tm Nb Nb O O O O O Nb O O O O O", "tags": "010001100100101110101101100111011110100001101111011100001100000110101010222211121121122122122121222111221222211122111111122211121211212121222211111111111111111111111111", "positions_angstrom": [[2.609, 7.785, 8.103], [2.698, 4.834, 12.214], [5.663, 5.964, 8.32], [4.306, 8.141, 6.154], [8.296, 1.01, 5.991], [8.248, 7.875, 12.146], [5.708, 2.511, 10.866], [8.242, 5.737, 7.315], [5.286, 4.387, 8.254], [6.35, 2.586, 15.497], [10.488, 8.053, 6.268], [6.395, 3.799, 7.244], [0.934, 4.615, 15.002], [2.153, 3.563, 5.534], [5.617, 3.64, 9.683], [1.569, 9.879, 8.561], [1.174, 4.39, 11.777], [8.825, 5.439, 5.828], [1.29, 8.314, 8.823], [3.838, 4.085, 7.592], [3.498, 1.253, 8.688], [0.616, 3.199, 12.741], [0.274, 1.742, 5.824], [7.481, 4.909, 12.482], [5.538, 1.017, 10.229], [6.728, 1.001, 6.321], [0.624, 3.317, 6.069], [4.149, 9.351, 11.674], [7.667, 7.213, 9.608], [8.909, 10.471, 10.307], [6.477, 1.127, 7.949], [5.056, 0.677, 8.722], [6.948, 4.017, 15.049], [7.029, 2.248, 11.786], [3.106, 2.961, 13.992], [6.797, 8.0, 7.339], [10.454, 3.867, 9.155], [1.538, 8.068, 5.751], [9.853, 0.628, 8.019], [2.889, 5.972, 6.079], [6.051, 10.086, 5.898], [1.644, 6.0, 15.409], [9.51, 2.59, 9.591], [4.785, 4.361, 5.175], [0.991, 1.141, 10.127], [1.216, 3.965, 10.222], [2.32, 0.419, 9.529], [9.922, 1.024, 9.572], [9.567, 6.902, 5.53], [9.541, 5.118, 9.485], [7.318, 1.26, 13.057], [6.622, 5.11, 13.812], [9.976, 4.324, 5.499], [4.895, 9.647, 8.219], [7.15, 6.618, 8.132], [6.222, 2.207, 5.338], [3.343, 7.94, 12.007], [1.08, 7.849, 10.343], [7.487, 4.775, 5.065], [0.604, 3.731, 7.623], [3.409, 4.463, 6.058], [5.507, 8.925, 6.901], [6.265, 3.812, 5.624], [3.853, 3.911, 12.908], [0.337, 5.806, 12.016], [0.049, 7.833, 7.92], [4.472, 2.868, 11.834], [2.859, 7.511, 6.519], [6.883, 6.614, 14.369], [9.984, 9.557, 5.92], [5.015, 4.837, 13.53], [9.77, 0.587, 6.412], [8.831, 3.758, 21.92], [1.838, 9.009, 21.927], [7.082, 10.423, 22.406], [3.582, 1.363, 23.935], [5.374, 4.638, 18.004], [7.513, 9.079, 10.788], [1.836, 4.057, 19.762], [5.333, 2.51, 23.508], [7.208, 1.737, 16.634], [3.6, 4.976, 20.367], [3.587, 9.054, 23.886], [1.987, 9.345, 19.6], [3.127, 5.63, 15.958], [1.835, 6.287, 22.118], [7.084, 6.614, 23.93], [7.101, 10.064, 20.152], [7.083, 5.173, 22.404], [1.834, 3.759, 21.923], [0.327, 2.744, 19.124], [5.336, 3.756, 21.922], [3.583, 10.422, 22.409], [3.662, 10.144, 20.419], [8.833, 9.007, 21.924], [6.911, 6.145, 18.374], [0.085, 6.613, 23.932], [5.332, 1.036, 22.12], [7.084, 1.364, 23.93], [3.652, 8.381, 18.557], [9.052, 9.108, 19.613], [5.624, 1.85, 19.35], [8.832, 2.51, 23.506], [3.585, 3.805, 23.88], [0.466, 7.957, 19.208], [1.836, 7.758, 23.51], [1.834, 1.037, 22.119], [0.083, 1.365, 23.933], [3.585, 6.612, 23.931], [2.211, 2.588, 16.388], [7.058, 4.683, 20.097], [1.603, 0.842, 14.395], [0.084, 10.424, 22.408], [3.584, 5.173, 22.404], [0.964, 1.54, 17.559], [2.172, 0.31, 18.392], [5.121, 3.733, 19.789], [3.62, 3.991, 16.958], [5.641, 9.946, 17.95], [0.29, 10.372, 16.63], [1.623, 5.145, 18.144], [5.334, 7.759, 23.506], [1.834, 2.51, 23.508], [0.083, 9.055, 23.884], [7.464, 8.481, 14.01], [0.101, 10.228, 20.255], [6.051, 9.296, 15.326], [8.834, 1.034, 22.118], [10.459, 6.336, 18.187], [5.332, 9.007, 21.921], [5.207, 8.986, 19.79], [8.252, 2.038, 19.324], [5.334, 6.285, 22.116], [3.315, 3.072, 18.774], [7.081, 9.056, 23.88], [3.282, 9.376, 15.755], [7.084, 3.807, 23.882], [8.817, 4.96, 18.119], [0.081, 3.806, 23.879], [0.083, 5.174, 22.405], [8.834, 7.759, 23.509], [8.834, 6.286, 22.118], [8.578, 7.414, 18.556], [9.007, 3.798, 19.739], [7.208, 10.162, 12.662], [5.554, 8.895, 10.996], [6.086, 1.615, 14.176], [1.063, 9.104, 15.096], [4.282, 10.23, 12.993], [7.025, 0.945, 18.523], [8.636, 1.456, 13.911], [8.928, 0.48, 15.803], [3.787, 0.876, 14.586], [0.036, 5.131, 20.247], [8.714, 5.935, 11.174], [4.842, 8.729, 16.678], [1.533, 7.528, 12.222], [4.842, 2.627, 16.072], [10.242, 2.27, 15.9], [8.51, 10.223, 18.011], [3.143, 10.126, 10.656], [6.125, 7.254, 19.733], [1.028, 2.679, 14.561], [1.788, 7.049, 14.17], [0.77, 8.978, 12.885], [9.088, 9.017, 14.9], [0.677, 6.954, 16.384], [5.737, 7.134, 16.995]]}, "structure_after_r2SCAN": {"cell_angstrom": [10.5, 10.5, 29.0], "elements": "O O O O O O Si O Si Si Si O O O O O Si Si Si O O O O O O Si Si Si O O O Si O O O O Si O O O O Si O O O O Si Si O O Si Si O O Si O O O O O Si Si Si Si O O O Si O O O Si O O Hf O O Hf Hf Hf O O O Hf O O O O Hf O O O Hf O O Hf O O O O Hf O Hf O O Hf O O O O O O Hf Hf Hf O Hf Hf O O O Hf Hf O Hf O O O Hf O Hf O O O O O O O O Hf Hf O O Hf O O O Tm O Nb O Tm Tm O Tm Nb Nb O O O O O Nb O O O O O", "tags": "010001100100101110101101100111011110100001101111011100001100000110101010222211121121122122122121222111221222211122111111122211121211212121222211111111111111111111111111", "positions_angstrom": [[2.609, 7.785, 8.103], [2.894, 4.952, 12.086], [5.663, 5.964, 8.32], [4.306, 8.141, 6.154], [8.296, 1.01, 5.991], [8.431, 8.002, 12.082], [5.761, 2.536, 10.851], [8.242, 5.737, 7.315], [5.286, 4.387, 8.254], [6.543, 2.755, 15.403], [10.488, 8.053, 6.268], [6.395, 3.799, 7.244], [1.138, 4.862, 15.013], [2.153, 3.563, 5.534], [5.62, 3.667, 9.686], [1.614, 9.933, 8.437], [1.354, 4.521, 11.722], [8.825, 5.439, 5.828], [1.296, 8.385, 8.771], [3.838, 4.085, 7.592], [3.531, 1.295, 8.61], [0.814, 3.386, 12.761], [0.274, 1.742, 5.824], [7.674, 5.012, 12.408], [5.521, 1.056, 10.221], [6.728, 1.001, 6.321], [0.624, 3.317, 6.069], [4.235, 9.421, 11.565], [7.705, 7.24, 9.584], [8.964, 10.546, 10.306], [6.477, 1.127, 7.949], [5.065, 0.682, 8.711], [7.142, 4.174, 14.942], [7.134, 2.29, 11.691], [3.298, 3.236, 14.039], [6.797, 8.0, 7.339], [10.526, 3.905, 9.154], [1.538, 8.068, 5.751], [9.853, 0.628, 8.019], [2.889, 5.972, 6.079], [6.051, 10.086, 5.898], [1.913, 6.231, 15.345], [9.568, 2.646, 9.594], [4.785, 4.361, 5.175], [1.046, 1.162, 10.071], [1.307, 4.008, 10.198], [2.359, 0.454, 9.435], [9.967, 1.081, 9.552], [9.567, 6.902, 5.53], [9.662, 5.193, 9.434], [7.456, 1.34, 12.979], [6.816, 5.269, 13.72], [9.976, 4.324, 5.499], [4.895, 9.647, 8.219], [7.15, 6.618, 8.132], [6.222, 2.207, 5.338], [3.46, 7.99, 11.872], [1.066, 8.012, 10.311], [7.487, 4.775, 5.065], [0.604, 3.731, 7.623], [3.409, 4.463, 6.058], [5.507, 8.925, 6.901], [6.265, 3.812, 5.624], [4.03, 4.083, 12.863], [0.521, 5.933, 11.963], [0.049, 7.833, 7.92], [4.593, 2.898, 11.905], [2.859, 7.511, 6.519], [7.094, 6.767, 14.288], [9.984, 9.557, 5.92], [5.213, 5.029, 13.402], [9.77, 0.587, 6.412], [9.189, 4.124, 21.816], [2.196, 9.375, 21.823], [7.44, 10.789, 22.301], [3.94, 1.729, 23.83], [5.705, 4.954, 17.896], [7.597, 9.141, 10.731], [2.196, 4.365, 19.668], [5.691, 2.876, 23.404], [7.44, 1.935, 16.522], [3.948, 5.338, 20.268], [3.945, 9.42, 23.781], [2.352, 9.684, 19.491], [3.416, 5.868, 15.83], [2.193, 6.653, 22.013], [7.442, 6.98, 23.825], [7.445, 10.425, 20.073], [7.441, 5.539, 22.3], [2.192, 4.125, 21.819], [0.672, 3.064, 19.083], [5.695, 4.122, 21.817], [3.941, 10.788, 22.305], [4.017, 10.491, 20.314], [9.191, 9.373, 21.819], [7.268, 6.469, 18.286], [0.443, 6.98, 23.828], [5.69, 1.402, 22.016], [7.442, 1.73, 23.826], [4.006, 8.685, 18.494], [9.409, 9.427, 19.526], [5.988, 2.193, 19.304], [9.191, 2.877, 23.401], [3.943, 4.171, 23.775], [0.823, 8.286, 19.16], [2.194, 8.124, 23.405], [2.192, 1.403, 22.015], [0.441, 1.731, 23.828], [3.944, 6.978, 23.826], [2.384, 2.892, 16.432], [7.412, 5.042, 20.003], [1.836, 1.086, 14.399], [0.442, 10.79, 22.304], [3.942, 5.539, 22.299], [1.153, 1.76, 17.527], [2.515, 0.637, 18.272], [5.464, 4.09, 19.683], [3.886, 4.251, 16.884], [5.971, 10.266, 17.862], [0.556, 10.544, 16.58], [2.007, 5.445, 18.053], [5.692, 8.125, 23.401], [2.192, 2.876, 23.403], [0.441, 9.421, 23.779], [7.731, 8.622, 13.952], [0.447, 10.591, 20.13], [6.398, 9.554, 15.273], [9.192, 1.4, 22.013], [10.82, 6.653, 18.149], [5.69, 9.374, 21.816], [5.563, 9.318, 19.699], [8.614, 2.404, 19.102], [5.692, 6.651, 22.011], [3.691, 3.376, 18.74], [7.439, 9.422, 23.776], [3.598, 9.609, 15.68], [7.442, 4.173, 23.777], [9.185, 5.286, 18.025], [0.439, 4.172, 23.774], [0.442, 5.54, 22.301], [9.192, 8.125, 23.404], [9.193, 6.652, 22.014], [8.955, 7.736, 18.462], [9.358, 4.131, 19.635], [7.303, 10.242, 12.608], [5.648, 8.967, 10.913], [6.246, 1.764, 14.103], [1.322, 9.307, 15.024], [4.349, 10.309, 12.881], [7.332, 1.266, 18.438], [8.777, 1.534, 13.824], [9.168, 0.622, 15.734], [4.006, 1.06, 14.445], [0.397, 5.486, 20.142], [8.897, 6.068, 11.118], [5.163, 9.015, 16.605], [1.645, 7.7, 12.145], [5.057, 2.828, 16.025], [10.434, 2.449, 15.86], [8.822, 10.524, 17.943], [3.198, 10.151, 10.545], [6.529, 7.611, 19.645], [1.256, 2.928, 14.575], [1.984, 7.237, 14.073], [0.995, 9.202, 12.822], [9.369, 9.155, 14.818], [1.031, 7.246, 16.34], [6.072, 7.428, 16.925]]}, "notes_on_the_results": {"known_limit": "Where our DFT code holds a lanthanide's 4f shell in the core, it uses pslibrary's PAW files with an added f projector. That projector was set by agreement with VASP, so a repeat in VASP isn't wholly independent. "}, "run_times": ["melt and quench of 2 cells with the learned potential PET-MAD, 64 runs (168 atoms): 2,195 to 6,364 s each on 4 vCPUs (AMD EPYC, Intel Xeon).", "r²SCAN relaxation in our DFT code, 128 runs (168 atoms): 156 to 834 s each on 16 vCPUs (AMD EPYC, Intel Xeon).", "HSE06 single point in our DFT code, 4 runs (168 atoms): 662 to 961 s each on 16 vCPUs (AMD EPYC)."]}